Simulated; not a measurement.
{"formula": "TlAlO2", "space_group": "Fd-3m", "property": "large polarons", "method": {"name": "r²SCAN, by Fröhlich's model and Feynman's solution of it, from the band masses, the Born charges and the vibrations at Γ", "program": "dft", "known_error": "In our tests on six simple semiconductors and halides, the electrons' coupling lay within 20% of the value that follows from measurements in five (listed by Devreese, arXiv:cond-mat/0004497) and was half of it in CuCl (whose measured phonon we took from memory), and holes, edges of d or f bands and compounds of Pb, Bi or Po weren't tested."}, "notes": ["Spin–orbit coupling is left out. Where an edge is made of the levels of Tl, other than s levels, it can change that carrier's mass severalfold, and the other values change with the mass.", "Masses are in electron masses, at the polar phonons' energy from each band edge, and α is the Fröhlich coupling. The model leaves out short-range forces, which can trap a carrier whatever its α.", "Here k is in the reciprocal vectors of the cell that is given.", "The remaining notes are on the crystal's structure and ground state.", "A real form can lie above another if it is made at high pressure or temperature. DFT can also misrank two forms, as r²SCAN puts rutile above anatase, and hcp Co above bcc.", "The gap in r²SCAN is typically 20 to 30% too narrow, by our tests.", "With spin–orbit coupling a gap in r²SCAN is usually too narrow, so it needn't be nearer the real one than the gap without."], "caution": "Some of these results are doubtful; see the notes after them.", "values": {"electron_frohlich_coupling": null, "electron_polaron_binding_meV": null, "electron_polaron_mass_m_e": null, "hole_frohlich_coupling": null, "hole_polaron_binding_meV": null, "hole_polaron_mass_m_e": null, "mean_longitudinal_polar_phonon_meV": null}, "structure": {"origin_choice": 2, "cell": {"a": 7.997}, "sites": [["Tl", "8a", 0.125, 0.125, 0.125], ["Al", "8b", 0.375, 0.375, 0.375], ["O", "16d", 0.5, 0.5, 0.5]], "relaxed_in": "r²SCAN", "starting_structure": "a measured one from the Crystallography Open Database"}, "ground_state": {"method": "r²SCAN", "program": "dft", "energy_above_hull_meV_per_atom": 58, "magnetic_order": "none"}, "notes_on_the_results": {"notes": ["A vibration at Γ is imaginary, at 169i cm⁻¹, so the crystal would distort. That vibration's kinetic energy is 100% O.", "ε∞ is 4.87. What follows is for the undistorted crystal, and leaves out any vibration that stays imaginary with the long wave's own field. By the others, 1/ε∞ − 1/ε₀, as a mean over directions, is 0.256, which is over 1/ε∞, as it can be only in an unstable crystal. The longitudinal polar modes that screen most lie between 13 and 52 meV. One mean stands for them only roughly. Of all this, only ε∞ counts as a value.", "Electrons, at a point near k = (0.63, 0.63, 0): the conductivity mass is 0.63, and α uses ⟨√m⟩² = 0.70. Summed over the polar modes, α is 5.77, and with a mean phonon of 22 meV the length √(ħ/2mω) is 15.8 Å. The polaron is bound by 139 meV, and its mass is 6.5. With the band's anisotropy, the coupling is taken to add to the polaron's mass as α = 6.58 would in a round band. By direction and band, the masses run from about 0.37 to 1.7 or more, so one mass stands for them only roughly. The polaron's binding and mass are unsure, since so strongly coupled a carrier may well trap itself and hop, which a large polaron's model doesn't describe. None of these numbers for the electrons counts as a value, since the crystal would distort, and since in r²SCAN another valley at a point near k = (0.63, 0.63, 0), or a flat stretch of the band, lies within 0.05 eV of their edge, and the model leaves that out.", "Holes, at L: the conductivity mass is 1.9, and α uses ⟨√m⟩² = 2.5. Summed over the polar modes, α is 10.83, and with a mean phonon of 22 meV the length √(ħ/2mω) is 8.4 Å. The polaron is bound by 332 meV, and its mass is 1600. With the band's anisotropy, the coupling is taken to add to the polaron's mass as α = 15.07 would in a round band. By direction and band, the masses run from about 1.2 to 26 or more, so one mass stands for them only roughly. The polaron's binding and mass are unsure, since so strongly coupled a carrier may well trap itself and hop, which a large polaron's model doesn't describe. None of these numbers for the holes counts as a value, since the crystal would distort, and since in r²SCAN another valley at L, or a flat stretch of the band, lies within 0.05 eV of their edge, and the model leaves that out.", "The remaining notes are on the crystal's structure and ground state.", "Its volume ends 7% larger than in the measured structure from which it began, which is beyond the usual error.", "The crystal's relaxation began in space group R-3m with 8 atoms in the primitive cell, and ended within 0.03 Å of the higher symmetry of space group Fd-3m.", "The crystal lies 58 meV per atom above another structure of this formula, one from Alexandria in space group R32."]}, "run_times": {"this_property": ["r²SCAN DFPT Γ-point phonons, permittivity and Born charges with their ground state (8 atoms, 5×5×5 k-mesh, further k-points of its own for the field's response): 14 s on 16 vCPUs (AMD EPYC).", "r²SCAN single point with band energies, 8 runs (8 atoms, 4×4×4 k-mesh): from 5 s (bands at 1 k-point) to 11 s (bands at 98 k-points) on 4 vCPUs (AMD EPYC), summing to 53 s.", "Together these used 7.3 vCPU-minutes."]}}